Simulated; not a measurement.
{"formula": "Pb3OSeS", "space_group": "P2_1/m", "property": "Bader charges", "method": {"name": "r²SCAN+rVV10, with Bader's analysis of the density", "program": "our DFT code", "known_error": "In our tests on over 100 crystals, our DFT code's and VASP's mean charges of an element differed by 0.01 e in the median, and by about 0.3 e at most, in perchlorates, where our DFT code's match a calculation with all the electrons."}, "notes": ["Sites are numbered by element in the order of the structure's list, and are given only where an element's atoms differ by 0.05 e or more.", "A Bader charge is not an oxidation state: in a salt it's usually smaller, and in an alloy it also counts how the atoms share the space.", "Our own script averages the atoms' charges, and gives any maximum of the density on a bond between two like atoms of a non-metal or metalloid to those atoms.", "The values leave out spin–orbit coupling.", "The remaining notes are on the crystal's structure and ground state.", "Without spin–orbit coupling, the gap in r²SCAN+rVV10 of a compound of Pb, Bi or Po can be far wider than the real one, as it is in PbTe and Bi₂Te₃.", "With spin–orbit coupling a gap in r²SCAN+rVV10 is usually too narrow, so it needn't be nearer the real one than the gap without."], "values": {"mean_charges_e": {"Pb": 1.07, "O": -1.22, "Se": -0.98, "S": -1.01}, "charges_of_unlike_sites_e": {"Pb1": 0.94, "Pb2": 1.22, "Pb3": 1.06}, "mean_basin_volumes_Å3": {"Pb": 25.1, "O": 13.8, "Se": 33.1, "S": 26.6}}, "structure": {"cell": {"a": 8.213, "b": 4.101, "c": 9.14, "beta": 104.93}, "sites": [["Pb", "2e", 0.039, 0.25, 0.2969], ["Pb", "2e", 0.3092, 0.25, 0.9608], ["Pb", "2e", 0.5593, 0.25, 0.36], ["O", "2e", 0.5717, 0.25, 0.1167], ["Se", "2e", 0.7411, 0.25, 0.7793], ["S", "2e", 0.1931, 0.25, 0.5944]], "relaxed_in": "r²SCAN+rVV10", "starting_structure": "a calculated one from the Alexandria database"}, "ground_state": {"method": "r²SCAN+rVV10", "program": "our DFT code", "energy_above_hull_meV_per_atom": 16, "magnetic_order": "none"}, "run_times": {"this_property": ["Our DFT code, r²SCAN+rVV10 single point with Bader charges (12 atoms, 144 k-points): 7 s on 16 vCPUs (AMD EPYC)."]}}